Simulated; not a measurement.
{"formula": "Sn(SH)I", "space_group": "C2/m", "property": "spin–orbit splittings at the band edges", "method": {"name": "r²SCAN with spin–orbit coupling", "program": "dft", "known_error": "In our tests on 11 semiconductors with no atom heavier than tellurium, r²SCAN's split-off energies were typically 5% under the measured ones (in Carrier and Wei, arXiv:cond-mat/0403409), while its gaps are usually too narrow, and its spin splittings have had only one test against measurement (Sakano et al., arXiv:1205.3005)."}, "notes": ["The bands, and so the gap, were made self-consistent with spin–orbit coupling, with no atom moved.", "The crystal has an inversion, which with time reversal keeps every level twofold, so no band's spins are split.", "Coordinates of k are in the reciprocal axes of the conventional cell.", "The remaining notes are on the crystal's structure and ground state.", "The gap in r²SCAN+rVV10 is typically 20 to 30% too narrow, by our tests."], "values": {"r²SCAN_gap_without_the_coupling_eV": 1.72, "r²SCAN_gap_with_the_coupling_eV": 1.63, "valence_top_at": "near k = (0.98, 0.14, −0.01)", "conduction_bottom_at": "zone-boundary point k = (1, 0, 0)", "valence_spin_splitting_meV": 0, "valence_spin_splitting_coefficient_α_eV_Å": 0, "conduction_spin_splitting_meV": 0, "conduction_spin_splitting_coefficient_α_eV_Å": 0}, "structure": {"cell": {"a": 12.116, "b": 4.294, "c": 8.982, "beta": 119.62}, "sites": [["Sn", "4i", 0.1964, 0, 0.2091], ["H", "4i", 0.0872, 0, 0.6175], ["S", "4i", 0.1824, 0, 0.5807], ["I", "4i", 0.4176, 0, 0.1458]], "relaxed_in": "r²SCAN+rVV10", "starting_structure": "a calculated one, made by putting other elements into a structure from the Materials Project or the Crystallography Open Database and relaxing it with the learned potential PET-OMat"}, "ground_state": {"method": "r²SCAN+rVV10", "program": "dft", "energy_above_hull_meV_per_atom": 33, "magnetic_order": "none"}, "notes_on_the_results": {"notes": ["Without the coupling, neither edge is a threefold level that lies clear of the other bands, so no split-off energy is given."]}, "run_times": {"this_property": ["r²SCAN single point, 2 runs (8 atoms): 11 s (48 k-points) and 20 s (200 k-points) on 4 vCPUs (Intel Xeon).", "r²SCAN single point with band energies, 3 runs (8 atoms, 48 k-points): from 8 s (bands at 14 k-points) to 23 s (bands at 106 k-points) on 4 vCPUs (Intel Xeon), summing to 42 s.", "r²SCAN+SOC single point with band energies (8 atoms, 48 k-points, with a search for the band edges over many further k-points): 13 s on 16 vCPUs (Intel Xeon).", "Together these used 8.3 vCPU-minutes."]}}